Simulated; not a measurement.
{"formula": "K2TiO3", "space_group": "Cmcm", "property": "core-level binding energy in X-ray photoemission", "of": {"line": "Ti 2p3/2"}, "method": {"name": "HSE06 without the valence electrons' spin–orbit coupling, with a core electron taken out of one atom in a supercell of 48 atoms, and the valence electrons relaxed (ΔSCF)", "program": "dft", "known_error": "In our tests without moments, this calculation in HSE06 missed 25 measured lines of B to Ti by 0.45 eV on average, mostly on the low side."}, "notes": ["The hole leaves the supercell charged. The DFT code adds 0.71 eV for its periodic images, with the electrons' permittivity of 2.8 to 3.5 that it gives in r²SCAN.", "Counted from the valence band's top, an energy tells as much of that top as of the atom's charge, and a spectrum that is counted from the Fermi level would lie higher.", "The energies are the calculation's own, with no measured line to set their scale. In the supercell, the DFT code's search for a lower state of the electrons was off. Satellites, vibrations and surfaces are left out.", "The remaining notes are on the crystal's structure and ground state.", "In a wide-gap oxide of Ti, V, Nb, Ta, Mo or W, the gap in r²SCAN is typically 0 to 15% below the measured edge of absorption, by our tests."], "structure": {"cell": {"a": 10.029, "b": 6.955, "c": 5.446}, "sites": [["K", "8g", 0.1624, 0.1482, 0.25], ["Ti", "4c", 0, 0.5852, 0.25], ["O", "4c", 0, 0.8379, 0.25], ["O", "8e", 0.3737, 0, 0]], "relaxed_in": "r²SCAN", "starting_structure": "a calculated one from the Materials Project"}, "values": {"binding_energy_from_the_valence_band_top_eV": 454.52, "counted_from": "the valence band's top"}, "ground_state": {"method": "r²SCAN", "program": "dft", "energy_above_hull_meV_per_atom": 0, "magnetic_order": "none"}, "notes_on_the_results": {"notes": ["The same calculation in plain r²SCAN gives 457.50 eV. Part of that difference is the core's own, and alike in all of the element's crystals."]}, "run_times": {"this_property": ["HSE06 single point (12 atoms, 32 k-points): 11 s on 16 vCPUs (AMD EPYC).", "r²SCAN DFPT permittivity and Born charges with their ground state (12 atoms, 75 k-points, further k-points of its own for the field's response): 9 s on 16 vCPUs (AMD EPYC).", "pydefect, image-charge correction: 2 s on 4 vCPUs (AMD EPYC).", "HSE06 ΔSCF core-level binding energy from a ground state and a spin-polarised core-hole run (48 atoms, 8 k-points): 19 min on 16 vCPUs (AMD EPYC).", "r²SCAN single point (12 atoms, 32 k-points): 5 s on 4 vCPUs (AMD EPYC).", "r²SCAN ΔSCF core-level binding energy from a ground state and a spin-polarised core-hole run (48 atoms, 8 k-points): 55 s on 16 vCPUs (AMD EPYC).", "Together these used 5.4 vCPU-hours."]}}